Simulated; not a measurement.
{"formula": "LiTlInI3", "space_group": "P2_1/m", "property": "orbital make-up of the electronic states", "method": {"name": "r²SCAN+rVV10, with Löwdin's projections of the states", "program": "our DFT code", "known_error": "In our tests on 61 crystals, our DFT code and VASP agreed within 0.05 eV on a centre and 1 point on a share nine times in ten, but another choice of orbitals often changes a share by 10 to 60% of itself, and typically moves a centre by 0.1 eV, or by 0.3 for an early metal's d and 0.7 for a metal's p."}, "notes": ["Our DFT code projects the states on free atoms' orbitals, made orthogonal by Löwdin's method, and our own script averages over energy, so counts and shares are approximate.", "A shell's centre is the mean energy of the middle 80% of its filled states, over all its element's atoms, and its marks are the means around their 10% and 90% points. Its count includes its share of the bonds, so a formally empty shell has one too.", "Energies are from the valence-band top, and states are counted down to −17 eV. A shell may have gaps between its marks, so its centre is a mean and needn't be a level. Weight in a distant band can pull a mark far out, and the centre too.", "The shares of the highest filled and the lowest empty state are means over any states that are degenerate with them. Those within 0.3 eV can differ, since a flatter band nearby can outweigh that state.", "The rest of the states lies in shells that aren't named, such as most elements' outer s, or in no orbital, as between the atoms. Most metals' empty p shells aren't projected on, so their neighbours' counts and shares take in part of that weight.", "These states are calculated without spin–orbit coupling, which would split I 5p, In 5p and Tl 6p.", "The remaining notes are on the crystal's structure and ground state.", "Without spin–orbit coupling, the gap in r²SCAN+rVV10 of a halide of Tl or Pb is typically about 10% too narrow.", "With spin–orbit coupling a gap in r²SCAN+rVV10 is usually too narrow, so it needn't be nearer the real one than the gap without."], "values": {"filled_shells": {"Tl 6s": {"electrons_per_atom": 2.0, "centre_eV": -4.61, "lower_mark_eV": -5.5, "upper_mark_eV": -1.3}, "Tl 6p": {"electrons_per_atom": 0.9, "centre_eV": null, "lower_mark_eV": null, "upper_mark_eV": -1.4}, "In 5s": {"electrons_per_atom": 1.9, "centre_eV": -2.76, "lower_mark_eV": -4.5, "upper_mark_eV": -0.3}, "In 5p": {"electrons_per_atom": 1.0, "centre_eV": null, "lower_mark_eV": null, "upper_mark_eV": -1.1}, "I 5p": {"electrons_per_atom": 5.4, "centre_eV": -2.14, "lower_mark_eV": -3.7, "upper_mark_eV": -1.0}}, "shares_within_0.3_eV_of_the_valence_band_top_percent": {"I 5p": 54, "In 5s": 36, "In 5p": 4, "Tl 6p": 2, "Tl 6s": 2, "the rest": 2}, "shares_within_0.3_eV_of_the_conduction_band_bottom_percent": {"In 5p": 46, "Tl 6p": 34, "I 5p": 4, "the rest": 14}, "shares_of_the_highest_filled_state_percent": {"I 5p": 54, "In 5s": 34, "Tl 6s": 5, "In 5p": 4, "Tl 6p": 1, "the rest": 1}, "shares_of_the_lowest_empty_state_percent": {"In 5p": 45, "Tl 6p": 35, "I 5p": 4, "the rest": 15}}, "structure": {"cell": {"a": 10.054, "b": 4.628, "c": 10.349, "beta": 92.88}, "sites": [["Li", "2e", 0.0894, 0.25, 0.0925], ["Tl", "2e", 0.1434, 0.25, 0.694], ["In", "2e", 0.6257, 0.25, 0.6845], ["I", "2e", 0.1204, 0.25, 0.3566], ["I", "2e", 0.6198, 0.25, 0.3749], ["I", "2e", 0.8191, 0.25, 0.0196]], "relaxed_in": "r²SCAN+rVV10", "starting_structure": "a calculated one from the Alexandria database"}, "ground_state": {"method": "r²SCAN+rVV10", "program": "our DFT code", "energy_above_hull_meV_per_atom": 49, "magnetic_order": "none"}, "notes_on_the_results": {"notes": ["Part of Tl 6p lies far down, among the s bands, which pull its lower mark down to −12.4 eV, and can pull its centre too, which comes out at −3.92 eV, so neither is given as a value.", "Part of In 5p lies far down, among the s bands, which pull its lower mark down to −12.3 eV, and can pull its centre too, which comes out at −3.49 eV, so neither is given as a value."]}, "run_times": {"this_property": ["Our DFT code, r²SCAN+rVV10 single point with density of states (12 atoms, 54 k-points, 432-point k-mesh for the density of states): 42 s on 16 vCPUs (Intel Xeon)."]}}